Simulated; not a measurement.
{"formula": "W2NCl8", "space_group": "P-1", "property": "a calculation that gave no result", "of": {"calculation": "magnetocrystalline anisotropy", "settings": {"functional": "r2SCAN", "self-consistent": false}}, "method": {"name": "magnetocrystalline anisotropy, for the crystal as relaxed in r²SCAN+U+rVV10 (U = 3 eV on W)", "program": "dft"}, "notes": ["The remaining notes are on the crystal's structure and ground state.", "r²SCAN+U+rVV10 can choose the wrong magnetic order, or give one to a crystal that really has none."], "caution": "The crystal's structure or ground state is in some doubt; see the notes after the results.", "structure": {"cell": {"a": 6.237, "b": 6.308, "c": 6.953, "alpha": 89.76, "beta": 98.73, "gamma": 97.11}, "sites": [["W", "2i", 0.0528, 0.904, 0.7678], ["N", "1a", 0, 0, 0], ["Cl", "2i", 0.1128, 0.8036, 0.4129], ["Cl", "2i", 0.218, 0.6142, 0.8758], ["Cl", "2i", 0.2803, 0.2954, 0.3115], ["Cl", "2i", 0.3791, 0.1144, 0.7767]], "relaxed_in": "r²SCAN+U+rVV10 (U = 3 eV on W)", "starting_structure": "a calculated one from the Materials Project"}, "ground_state": {"method": "r²SCAN+U+rVV10", "program": "dft", "energy_above_hull_meV_per_atom": 40, "magnetic_order": "ferromagnetic", "kind_of_order_is_decided_in_this_method": false}, "notes_on_the_results": {"notes": ["The anisotropy is not settled, since second variation couldn't be solved, and self-consistent runs alone aren't made for an order of so low a symmetry. The finest k-mesh has 60 points, with a smearing of 0.05 eV.", "The remaining notes are on the crystal's structure and ground state.", "The magnetic order is undecided, since the lowest states are too close to rank with confidence.", "Where a spin is spread over several atoms, as here, the gap in r²SCAN+U+rVV10 was mostly from a tenth to nearly all of HSE06's in our tests."]}, "run_times": {"this_calculation": ["r²SCAN single point with force-theorem magnetic anisotropy, stopped by an error (11 atoms, 40 k-points, spin-polarised): 23 s on 16 vCPUs (AMD EPYC).", "r²SCAN single point (11 atoms, 40 k-points, spin-polarised): 34 s on 4 vCPUs (AMD EPYC).", "r²SCAN single point (11 atoms, 60 k-points, spin-polarised): 16 s on 16 vCPUs (AMD EPYC).", "pymatgen, Ewald sums of magnetic dipoles: 1 s on 4 vCPUs (AMD EPYC).", "Together these used 13 vCPU-minutes."]}}